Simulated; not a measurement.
{"formula": "Ag4ZnGa2", "space_group": "Immm", "property": "Bader charges", "method": {"name": "r²SCAN, with Bader's analysis of the density", "program": "our DFT code", "known_error": "In our tests on over 100 crystals, our DFT code's and VASP's mean charges of an element differed by 0.01 e in the median, and by about 0.3 e at most, in perchlorates, where our DFT code's match a calculation with all the electrons."}, "notes": ["Sites are numbered by element in the order of the structure's list, and are given only where an element's atoms differ by 0.05 e or more.", "A Bader charge is not an oxidation state: in a salt it's usually smaller, and in an alloy it also counts how the atoms share the space.", "Our own script averages the atoms' charges, and gives any maximum of the density on a bond between two like atoms of a non-metal or metalloid to those atoms.", "Electrons between the atoms, as in an electride, count as an atom's unless the density has a maximum there."], "structure": {"cell": {"a": 2.87, "b": 4.766, "c": 17.269}, "sites": [["Ag", "4i", 0, 0, 0.1353], ["Ag", "4i", 0, 0, 0.4178], ["Zn", "2b", 0, 0.5, 0.5], ["Ga", "4j", 0.5, 0, 0.2765]], "relaxed_in": "r²SCAN", "starting_structure": "a calculated one from the Alexandria database"}, "values": {"mean_charges_e": {"Ag": -0.14, "Zn": 0.26, "Ga": 0.14}, "charges_of_unlike_sites_e": {"Ag1": -0.18, "Ag2": -0.09}, "mean_basin_volumes_Å3": {"Ag": 17.9, "Zn": 14.5, "Ga": 15.9}}, "ground_state": {"method": "r²SCAN", "program": "our DFT code", "energy_above_hull_meV_per_atom": 53, "magnetic_order": "none"}, "run_times": {"this_property": ["Our DFT code, r²SCAN single point with Bader charges (7 atoms, 784 k-points): 33 s on 4 vCPUs (AMD EPYC)."]}}